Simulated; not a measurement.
{"formula": "Zr3Co2IrGa3", "space_group": "P-62m", "property": "electric field gradients and quadrupole couplings", "method": {"name": "r²SCAN", "program": "dft", "known_error": "These runs use the DFT code's usual PAW data, as the ground state did."}, "notes": ["The gradients are for atoms at rest. Vzz is the tensor's principal value of largest size. A coupling is the size of eQVzz/h, for the isotope's tabulated quadrupole moment Q (Stone, IAEA, INDC(NDS)-0833, 2021).", "Spin–orbit coupling is left out, which can move the gradients at and beside Ir. In our tests it moved some heavy elements' by next to nothing, and Bi's in Bi₂Se₃ by over half.", "The gradients are those of the magnetic state, whose order, uneven filling of the orbitals or slight distortion can give a site a gradient or an asymmetry that the structure's symmetry forbids. Where it makes a site's atoms differ, the largest is given. An NQR line leaves out the hyperfine field of that order, which would split it.", "The remaining notes are on the crystal's structure and ground state.", "r²SCAN puts the magnetic metals Cr, Fe and Co too low in energy beside many of their compounds, so one that has been made can seem unstable, most of all where that element is among its competing phases.", "r²SCAN can give a metal moments that are too large, or that the real one lacks, and can choose the wrong order."], "caution": "Some of these results are doubtful; see the notes after them.", "values": {"sites": {"Zr": {"Vzz_1e21_V_per_m2": 1.57, "asymmetry": 0.32, "isotope": "91Zr", "quadrupole_coupling_size_MHz": 6.7, "highest_NQR_line_MHz": 1.97}, "Co": {"Vzz_1e21_V_per_m2": 8.93, "asymmetry": 0.0, "isotope": "59Co", "quadrupole_coupling_size_MHz": 90.7, "highest_NQR_line_MHz": 19.4}, "Ir": {"Vzz_1e21_V_per_m2": 31.0, "asymmetry": 0.0, "Vzz_axis": "along c", "isotope": "191Ir", "quadrupole_coupling_size_MHz": 612, "highest_NQR_line_MHz": 306}, "Ga": {"Vzz_1e21_V_per_m2": 3.82, "asymmetry": 0.03, "isotope": "69Ga", "quadrupole_coupling_size_MHz": 15.8, "highest_NQR_line_MHz": 7.9}}}, "structure": {"cell": {"a": 7.037, "c": 3.387}, "sites": [["Zr", "3f", 0.4016, 0, 0], ["Co", "2d", "1/3", "2/3", 0.5], ["Ir", "1a", 0, 0, 0], ["Ga", "3g", 0.7253, 0, 0.5]], "relaxed_in": "r²SCAN", "starting_structure": "a calculated one from the Open Quantum Materials Database"}, "ground_state": {"method": "r²SCAN", "program": "dft", "energy_above_hull_meV_per_atom": 33, "magnetic_order": "antiferromagnetic"}, "notes_on_the_results": {"notes": ["By Löwdin's projections in the DFT code, Ir's d orbitals hold 8.06 electrons, and dxy + dx²−y² − (dxz + dyz)/2 − dz² is +0.04, with z along the axis of Vzz. These counts move charge from anions to cations, so they compare only between sites with like neighbours, and to about 0.03 electron. A positive imbalance makes Vzz more positive, but uneven p orbitals, which aren't counted, often outweigh it.", "The gradient at Ir is less sure than the known error says.", "At Zr, Co and Ga, a coarser mesh of k-points may change the gradient by up to a quarter, or by 0.04 × 10²¹ V/m² where it is small."]}, "run_times": {"this_property": ["r²SCAN single point with electric field gradients (9 atoms, 3,456 k-points, spin-polarised): 1.7 min on 16 vCPUs (Intel Xeon).", "r²SCAN single point with electric field gradients on a coarser k-mesh as a check (9 atoms, 1,539 k-points, spin-polarised): 4.6 min on 4 vCPUs (Intel Xeon).", "r²SCAN single point (9 atoms, 735 k-points, spin-polarised): 49 s on 16 vCPUs (AMD EPYC).", "Together these used 59 vCPU-minutes."]}}